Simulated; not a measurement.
{"formula": "LiCa3OsO6", "space_group": "R-3c", "property": "relaxed structure and ground state", "method": {"name": "PBE0", "program": "dft", "in_general": "The crystal is relaxed with density functional theory in a plane-wave PAW code, using PBE0, a hybrid functional with a quarter of exact exchange, with spin. DFT starts from a learned potential's guess (PET-MAD or PET-OMat) where that lies near the starting structure, and from the starting structure too where the guess goes far. A few collinear magnetic orders are tried wherever a moment survives, and the relaxation keeps the starting symmetry unless such an order lowers it. All this is at 0 K, for perfectly ordered crystals, without zero-point energy, spin–orbit coupling, a Hubbard U or long-range dispersion forces. Here r²SCAN relaxes each crystal first and searches its magnetic orders. PBE0 then relaxes it again on a coarser k-mesh, and its energy is corrected to the usual mesh by the change that r²SCAN shows between the two. In HSE06, where we tested it, that leaves an error of about 2 meV per atom in an insulator, and up to 20 in a metal. Where both functionals give a crystal no moments and a gap of over 0.15 eV, and r²SCAN shows that the coarser mesh displaces its structure, that is corrected in the same way."}, "structure": {"cell": {"a": 9.263, "c": 10.736}, "sites": [["Li", "6a", 0, 0, 0.25], ["Ca", "18e", 0.352, 0, 0.25], ["Os", "6b", 0, 0, 0], ["O", "36f", 0.0294, 0.184, 0.3943]], "relaxed_in": "PBE0", "starting_structure": "a measured one from the Crystallography Open Database", "before_relaxation": {"space_group": "R-3c", "cell": {"a": 9.274, "c": 10.78}, "sites": [["Li", "6a", 0, 0, 0.25], ["Ca", "18e", 0.3543, 0, 0.25], ["Os", "6b", 0, 0, 0], ["O", "36f", 0.0277, 0.1835, 0.3943]]}}, "values": {"volume_Å3_per_atom": 12.09, "density_g_per_cm3": 5.16, "formation_energy_eV_per_atom": -2.361, "band_gap_eV": 3.5, "least_direct_gap_eV": 3.5, "magnetic_order": "antiferromagnetic", "net_spin_moment_μB_per_formula_unit": 0.0, "largest_atomic_spin_moment_μB": 1.4}, "measured": ["Measured at 290 K: a = 9.274 Å and c = 10.780 Å (Shi et al., Journal of the American Chemical Society, 2010; COD 4102563). The relaxed volume is 0.6% smaller. In the measured cell, the relaxed fractional coordinates put every atom within 0.03 Å of its measured place."], "notes_on_the_results": {"notes": ["Relaxed LiCa₃OsO₆: space group R-3c, 22 atoms in the primitive cell, 12.09 Å³ per atom, 5.16 g/cm³", "Neighbours: Li has 6 O at 2.22 Å [distorted LiO₆ trigonal prism]. Ca has 8 O at 2.31 to 2.77 Å. Os has 6 O at 1.95 Å [OsO₆ octahedron]. O has 1 Os at 1.95 Å, 1 Li at 2.22 Å and 4 Ca at 2.31 to 2.77 Å. The shortest Li–Os distance is 2.68 Å, Ca–Os 3.14 Å, Li–Ca 3.26 Å and Ca–Ca 3.50 Å.", "Formation energy: −2.361 eV per atom, from bcc Li (space group Im-3m), fcc Ca (space group Fm-3m), hcp Os (space group P6_3/mmc) and O₂ molecules.", "Magnetism: antiferromagnetic, with no net moment. Spins are opposed in all of the Os–Os pairs at 5.37 Å and in all at 5.64 Å. The spins form alternating (101) layers, 3.2 Å apart. The moments within atomic spheres, whose radii are about 0.4 of each atom's shortest bond and so grow with it, are Os ±1.40, O ±0.10 μB. r²SCAN searched the magnetic orders from seven collinear starts, and its best with opposed spins was then relaxed in PBE0, as were parallel spins. In PBE0 it lies 27 meV per Os below them. In r²SCAN itself, the best order with opposed spins lies 50 meV per Os below parallel spins.", "r²SCAN had relaxed the crystal to 12.08 Å³ per atom.", "Band gap (PBE0): 3.50 eV, direct, at the zone-boundary point k = (0.5, 0, 0.5). On this structure r²SCAN's gap is 1.48 eV, and direct. Here k is in the reciprocal axes of the conventional cell."]}, "run_times": {"this_calculation": ["The learned potential PET-MAD, first guess at the structure, which DFT may not use (22 atoms): 15 s on 4 vCPUs (Intel Xeon).", "r²SCAN single point, 10 runs: from 5 s (22 atoms, 54 k-points, light settings) to 65 s (44 atoms, 32 k-points, spin-polarised, light settings) on 4 vCPUs, summing to 3.1 min.", "r²SCAN single point, 6 runs (spin-polarised): from 9 s (44 atoms, 3×3×3 k-mesh, light settings) to 26 s (22 atoms, 175 k-points) on 16 vCPUs, summing to 89 s.", "r²SCAN relaxation (22 atoms, 108 k-points, spin-polarised, 6 steps): 13 s on 16 vCPUs (AMD EPYC).", "PBE0 single point, 3 runs (22 atoms, spin-polarised): from 25 s (32 k-points) to 59 s (3×3×3 k-mesh) on 16 vCPUs, summing to 2.3 min.", "PBEsol+U single point, 2 runs (22 atoms, 3×3×3 k-mesh, spin-polarised): 6 to 12 s each on 4 vCPUs (Intel Xeon).", "PBE0 single point, 2 runs (22 atoms, 3×3×3 k-mesh, spin-polarised): 88 s to 2.2 min each on 16 vCPUs (Intel Xeon).", "PBE0 relaxation, 2 runs (22 atoms, 3×3×3 k-mesh, spin-polarised, 4 steps): 94 s to 1.9 min each on 16 vCPUs (Intel Xeon).", "r²SCAN single point with band energies, 3 runs (22 atoms, 175 k-points, spin-polarised): from 13 s (bands at 52 k-points) to 26 s (bands at 38 k-points) on 16 vCPUs, summing to 60 s.", "Together these used 3.5 vCPU-hours."]}}